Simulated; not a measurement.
{"formula": "ScTaO4", "space_group": "P2/c", "property": "dielectric response", "method": {"name": "r²SCAN perturbation theory, at 0 K", "program": "dft", "known_error": "In our tests against measurements, in r²SCAN, electronic permittivities under 5, in transition metals' compounds, were typically 10% off (4 crystals), and static ones from 20 to 40 were 16% off (20, mostly measured at room temperature)."}, "notes": ["The indices and the reflectance, at normal incidence, hold well below the gap and above the vibrations, and the polarisability is by Clausius and Mossotti's relation. A single permittivity is a mean over directions, and the single index and the reflectance follow from the mean electronic permittivity. The principal indices are listed lowest first, and the birefringence is their spread.", "Tensors have x along a and y in the plane of a and b, and a Born tensor is that of the atom at its site's listed position, with a row for each direction of the field. An element's sites are numbered in the structure's order.", "The listed frequencies are harmonic, at Γ and transverse, with each degenerate set given once. Stability away from Γ wasn't calculated.", "The values leave out spin–orbit coupling.", "The remaining notes are on the crystal's structure and ground state.", "In a wide-gap oxide of Ti, V, Nb, Ta, Mo or W, the gap in r²SCAN is typically 0 to 15% below the measured edge of absorption, by our tests."], "caution": "The crystal's structure or ground state is in some doubt; see the notes after the results.", "values": {"static_permittivity": 22.2, "electronic_permittivity": 4.66, "ionic_permittivity": 17.6, "refractive_index": 2.16, "principal_refractive_indices": [2.11, 2.157, 2.209], "birefringence": 0.099, "reflectance_below_the_gap": 0.135, "electronic_polarisability_Å3_per_formula_unit": 9.17, "static_permittivity_tensor": [[22.6, 0, 3.2], [0, 18.7, 0], [3.2, 0, 25.4]], "electronic_permittivity_tensor": [[4.71, 0, 0.1], [0, 4.45, 0], [0.1, 0, 4.83]], "born_charges_e": [{"site": "Sc", "mean": 4.44, "tensor": [[4.86, 0, -0.08], [0, 4.1, 0], [0, 0, 4.36]]}, {"site": "Ta", "mean": 6.18, "tensor": [[5.81, 0, 0.39], [0, 5.9, 0], [0.32, 0, 6.85]]}, {"site": "O1", "mean": -2.65, "tensor": [[-2.87, -1.29, -1.03], [-1.31, -2.62, -0.39], [-1.03, -0.27, -2.47]]}, {"site": "O2", "mean": -2.66, "tensor": [[-2.47, -0.72, 0.87], [-0.7, -2.37, -0.39], [0.87, -0.55, -3.13]]}], "infrared_active_frequencies_cm-1": [180, 218, 233, 237, 290, 296, 339, 358, 420, 452, 484, 540, 602, 612, 780], "permittivity_that_each_adds": [1.97, 0.99, 2.11, 0.57, 3.59, 2.9, 0.01, 1.55, 0.97, 1.36, 0.47, 0.17, 0.77, 0.09, 0.05], "other_optical_frequencies_cm-1": [116, 131, 166, 198, 232, 274, 293, 304, 365, 370, 405, 429, 480, 520, 628, 629, 661, 831], "highest_polar_longitudinal_frequency_cm-1": 835}, "structure": {"cell": {"a": 4.807, "b": 5.69, "c": 5.11, "beta": 91.42}, "sites": [["Sc", "2e", 0, 0.1771, 0.25], ["Ta", "2f", 0.5, 0.6778, 0.25], ["O", "4g", 0.2358, 0.1159, 0.5944], ["O", "4g", 0.2824, 0.3932, 0.0646]], "relaxed_in": "r²SCAN", "starting_structure": "a calculated one from the Materials Project"}, "ground_state": {"method": "r²SCAN", "program": "dft", "energy_above_hull_meV_per_atom": 0, "magnetic_order": "none"}, "notes_on_the_results": {"notes": ["Of the 17.6 that the ions add to the mean permittivity, 3.59 comes from the vibration at 290 cm⁻¹ (kinetic energy 50% O and 43% Sc), 2.90 from that at 296 cm⁻¹ (83% O and 12% Ta) and 2.11 from that at 233 cm⁻¹ (86% O). The lowest vibration that adds 0.1 or more is at 180 cm⁻¹ (77% O and 23% Sc), and adds 1.97. The polar vibrations' mean frequency, weighted by what each adds and taken over inverse squares, is 273 cm⁻¹.", "The lowest optical vibration's kinetic energy is 89% Ta, and the highest one's 98% O.", "The structure's symmetry forbids piezoelectricity.", "The remaining notes are on the crystal's structure and ground state.", "Learned potentials relaxed some other structures of this formula and put them higher, and DFT didn't calculate them, so one may still be lower."]}, "run_times": {"this_property": ["r²SCAN DFPT Γ-point phonons, permittivity and Born charges with their ground state (12 atoms, 72 k-points, 288-point k-mesh for the field's response in a reduced basis): 3.2 min on 16 vCPUs (AMD EPYC)."]}}